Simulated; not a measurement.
{"formula": "SrAg2CrF8", "space_group": "P2/m", "property": "plasma frequency and Fermi velocity", "method": {"name": "r²SCAN+U (U = 1 eV on Cr)", "program": "The DFT code and BoltzTraP2 26.3.1", "known_error": "In our tests on 28 metals, its plasma frequencies missed the measured ones by 13% in the median and were mostly too high, most of all in the magnets Fe and FeSn, at 1.7 and 2.6 times the measured."}, "notes": ["BoltzTraP2 interpolated the bands from 950 irreducible k-points. The sums over the Fermi surface are at 300 K, without spin–orbit coupling. The plasma frequency is Drude's, unscreened. All electrons are taken to have one mean free path λ, which isn't calculated. Correlations that make electrons heavier are left out.", "These figures depend on the U, and this method can leave a real Mott insulator metallic.", "These are the figures of the magnetic order that is given, and can change much with that order.", "The remaining notes are on the crystal's structure and ground state.", "r²SCAN+U can choose the wrong magnetic order, or give one to a crystal that really has none."], "caution": "Some of these results are doubtful; see the notes after them.", "structure": {"cell": {"a": 4.473, "b": 7.099, "c": 5.353, "beta": 96.65}, "sites": [["Ag", "2i", 0, 0.2603, 0], ["Sr", "1g", 0.5, 0, 0.5], ["Cr", "1h", 0.5, 0.5, 0.5], ["F", "2m", 0.0156, 0, 0.2425], ["F", "2n", 0.1297, 0.5, 0.2826], ["F", "4o", 0.3945, 0.2987, 0.7114]], "relaxed_in": "r²SCAN+U (U = 1 eV on Cr)", "starting_structure": "a calculated one from the Alexandria database"}, "values": {"plasma_frequency_eV": 0.38, "rms_fermi_velocity_1e5_m_per_s": 1.05, "resistivity_times_mean_free_path_1e-16_ohm_m2": 393, "lowest_plasma_frequency_eV": 0.14, "highest_plasma_frequency_eV": 0.58, "resistivity_times_mean_free_path_along_best_axis_1e-16_ohm_m2": 183, "resistivity_times_mean_free_path_along_worst_axis_1e-16_ohm_m2": null, "spin_polarisation_of_current_percent": 100}, "ground_state": {"method": "r²SCAN+U", "program": "dft", "energy_above_hull_meV_per_atom": 48, "magnetic_order": "ferrimagnetic", "kind_of_order_is_decided_in_this_method": false}, "notes_on_the_results": {"notes": ["The plasma frequency is 0.58 eV along b, 0.28 at 8° from [101] and 0.14 at 19° from [10−1], with a root mean square of 0.38.", "The resistivity times λ is 183 × 10⁻¹⁶ Ω m² along b, 628 at 10° from [101] and 1800 at 20° from [10−1], with a harmonic mean of 393. A product of over 999 isn't given as a value, since it is only rough, and the k-mesh's noise can make it far too low.", "The mean plasma frequency is 0.38 eV for the majority spin and 0.00 eV for the minority spin, which add in squares. In these sums the two spins have 0.07 and 0.00 states per eV and atom. With one relaxation time, the current's spin polarisation is 100%, in favour of the majority spin.", "A plasma frequency under 0.2 eV may be mostly the k-mesh's noise.", "In this method it has few carriers, whose number rests on a slight overlap of the bands, so these figures are only rough.", "The remaining notes are on the crystal's structure and ground state.", "The magnetic order is undecided, since the lowest states are too close to rank with confidence.", "The crystal comes out as a metal with its U, which suits insulators: a U favours moments, and an order of charges or orbitals that would open a gap can be missed."]}, "run_times": {"this_property": ["r²SCAN+U single point with band energies, 6 runs (12 atoms, 560 k-points, spin-polarised): from 34 s (bands at 350 k-points) to 45 s (bands at 475 k-points) on 16 vCPUs (AMD EPYC), summing to 3.8 min.", "BoltzTraP2, band interpolation and Boltzmann transport, 3 runs (12 atoms, 5 bands): from 3 s (138 irreducible k-points) to 4 s (950 irreducible k-points) on 4 vCPUs (AMD EPYC), summing to 10 s.", "Together these used 61 vCPU-minutes."]}}